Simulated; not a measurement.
{"formula": "Y2Pd9Sb", "space_group": "P4/mmm", "property": "plasma frequency and Fermi velocity", "method": {"name": "r²SCAN", "program": "The DFT code and BoltzTraP2 26.3.1", "known_error": "In our tests on 28 metals, its plasma frequencies missed the measured ones by 13% in the median and were mostly too high, most of all in the magnets Fe and FeSn, at 1.7 and 2.6 times the measured."}, "notes": ["BoltzTraP2 interpolated the bands from 676 irreducible k-points. The sums over the Fermi surface are at 300 K, without spin–orbit coupling. The plasma frequency is Drude's, unscreened. All electrons are taken to have one mean free path λ, which isn't calculated. Correlations that make electrons heavier are left out."], "structure": {"cell": {"a": 4.076, "c": 12.163}, "sites": [["Y", "2g", 0, 0, 0.3333], ["Pd", "1c", 0.5, 0.5, 0], ["Pd", "2e", 0, 0.5, 0.5], ["Pd", "2h", 0.5, 0.5, 0.3274], ["Pd", "4i", 0, 0.5, 0.159], ["Sb", "1a", 0, 0, 0]], "relaxed_in": "r²SCAN", "starting_structure": "a calculated one from the Alexandria database"}, "values": {"plasma_frequency_eV": 2.82, "rms_fermi_velocity_1e5_m_per_s": 5.54, "resistivity_times_mean_free_path_1e-16_ohm_m2": 37.5, "lowest_plasma_frequency_eV": 2.27, "highest_plasma_frequency_eV": 3.05, "resistivity_times_mean_free_path_along_best_axis_1e-16_ohm_m2": 33.3, "resistivity_times_mean_free_path_along_worst_axis_1e-16_ohm_m2": 49.9}, "ground_state": {"method": "r²SCAN", "program": "dft", "energy_above_hull_meV_per_atom": 12, "magnetic_order": "none"}, "notes_on_the_results": {"notes": ["The plasma frequency is 3.05 eV in the ab plane and 2.27 along c, with a root mean square of 2.82. On their own k-mesh, these sums have 0.17 states per eV and atom at the Fermi level.", "The resistivity times λ is 33.3 × 10⁻¹⁶ Ω m² in the ab plane and 49.9 along c, with a harmonic mean of 37.5."]}, "run_times": {"this_property": ["r²SCAN single point with band energies (12 atoms, 256 k-points, bands at 50 k-points): 28 s on 4 vCPUs (AMD EPYC).", "r²SCAN single point with band energies, 6 runs (12 atoms, 256 k-points): from 14 s (bands at 270 k-points) to 28 s (bands at 320 k-points) on 16 vCPUs (AMD EPYC), summing to 2.2 min.", "BoltzTraP2, band interpolation and Boltzmann transport, 4 runs (12 atoms, 8 bands): from 6 s (50 irreducible k-points) to 9 s (676 irreducible k-points) on 4 vCPUs (AMD EPYC), summing to 28 s.", "Together these used 40 vCPU-minutes."]}}